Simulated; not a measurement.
{"formula": "ScCrO2Cl2", "space_group": "Pmm2", "property": "orbital make-up of the electronic states", "method": {"name": "r²SCAN+U+rVV10 (U = 1 eV on Cr), with Löwdin's projections of the states", "program": "our DFT code", "known_error": "In our tests on eleven compounds of Cr to Ni, VASP's U, which acts on other orbitals than our DFT code's, gave the d states 1 to 9 points more of the valence edge, in one made the lowest empty state another band's, and moved the d states' centre up by up to 0.4 eV and the anion's p down by up to 0.6 in the five where those were compared, while another choice of orbitals often changes a share by 10 to 60% of itself."}, "notes": ["Our DFT code projects the states on free atoms' orbitals, made orthogonal by Löwdin's method, and our own script averages over energy, so counts and shares are approximate.", "A shell's centre is the mean energy of the middle 80% of its filled states, over all its element's atoms, and its marks are the means around their 10% and 90% points. Its count includes its share of the bonds, so a formally empty shell has one too.", "What a shell has below the lowest energy that is counted, as in the 2s bands of N, O and F, is left out, so its count can be short.", "Energies are from the valence-band top, and states are counted down to −12 eV. A shell may have gaps between its marks, so its centre is a mean and needn't be a level. Weight in a distant band can pull a mark far out, and the centre too.", "The U lowers the filled states of the shell that it acts on and raises the empty ones, so these figures depend on its size.", "The shares of the highest filled and the lowest empty state are means over any states that are degenerate with them. Those within 0.3 eV can differ, since a flatter band nearby can outweigh that state.", "The rest of the states lies in shells that aren't named, such as most elements' outer s, or in no orbital, as between the atoms. Most metals' empty p shells aren't projected on, so their neighbours' counts and shares take in part of that weight.", "The d shell of Sc is wide enough to take in part of the neighbours' states, so its weight in the filled states can be too high.", "The remaining notes are on the crystal's structure and ground state.", "In our tests on oxides, the gap in r²SCAN with a U missed measured ones by 0.5 eV on average, and was about as often too wide as too narrow.", "r²SCAN+U+rVV10 can choose the wrong magnetic order, or give one to a crystal that really has none."], "caution": "The crystal's structure or ground state is in some doubt; see the notes after the results.", "values": {"filled_shells": {"Sc 3d": {"electrons_per_atom": 1.2, "centre_eV": -3.56, "lower_mark_eV": -5.3, "upper_mark_eV": -1.9}, "Cr 3d": {"electrons_per_atom": 4.1, "centre_eV": -2.53, "lower_mark_eV": -5.0, "upper_mark_eV": -0.6}, "O 2p": {"electrons_per_atom": 5.0, "centre_eV": -3.61, "lower_mark_eV": -5.3, "upper_mark_eV": -1.6}, "Cl 3p": {"electrons_per_atom": 5.4, "centre_eV": -2.51, "lower_mark_eV": -4.1, "upper_mark_eV": -1.5}}, "shares_within_0.3_eV_of_the_valence_band_top_percent": {"Cr 3d": 46, "Cl 3p": 35, "O 2p": 17, "the rest": 2}, "shares_within_0.3_eV_of_the_conduction_band_bottom_percent": {"Cr 3d": 67, "Cl 3p": 13, "O 2p": 8, "Sc 3d": 4, "the rest": 8}, "shares_of_the_highest_filled_state_percent": {"Cr 3d": 45, "Cl 3p": 34, "O 2p": 20, "the rest": 2}, "shares_of_the_lowest_empty_state_percent": {"Cr 3d": 67, "Cl 3p": 14, "Sc 3d": 7, "O 2p": 6, "the rest": 6}, "other_spins_edge_below_the_valence_band_top_eV": 1.16, "other_spins_edge_above_the_conduction_band_bottom_eV": 0.98, "top_and_bottom_have_opposite_spins": false}, "structure": {"cell": {"a": 3.324, "b": 3.918, "c": 7.875}, "sites": [["Sc", "1a", 0, 0, 0], ["Cr", "1d", 0.5, 0.5, 0.2251], ["O", "1b", 0, 0.5, 0.072], ["O", "1c", 0.5, 0, 0.1668], ["Cl", "1b", 0, 0.5, 0.435], ["Cl", "1c", 0.5, 0, 0.7661]], "relaxed_in": "r²SCAN+U+rVV10 (U = 1 eV on Cr)", "starting_structure": "a calculated one from the Open Quantum Materials Database"}, "ground_state": {"method": "r²SCAN+U+rVV10", "program": "our DFT code", "energy_above_hull_meV_per_atom": 53, "magnetic_order": "ferromagnetic", "kind_of_order_is_decided_in_this_method": false}, "notes_on_the_results": {"notes": ["The remaining notes are on the crystal's structure and ground state.", "The magnetic order is undecided, since the lowest states are too close to rank with confidence.", "The gap depends on the order: in r²SCAN+U+rVV10 and on the same k-points, another state, with opposed spins and no net moment, has a gap that is 0.06 eV wider."]}, "run_times": {"this_property": ["Our DFT code, r²SCAN+U+rVV10 single point with density of states (6 atoms, 224 k-points, 1,666-point k-mesh for the density of states, spin-polarised): 31 s on 16 vCPUs (Intel Xeon)."]}}